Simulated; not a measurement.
{"formula": "Fr2AmF7", "space_group": "C2/c", "property": "magnetic ordering temperature, exchange couplings and magnons", "method": {"name": "r²SCAN fit to collinear orders' energies, with a classical Monte Carlo", "program": "The DFT code and UppASD 6.0.2", "known_error": "Our tests had too few crystals with such spins to give its error."}, "notes": ["These values belong to the calculated collinear order, which may well not be the real one, and another order would have others.", "The couplings are from the energies of collinear orders, with the relaxed crystal held. 16 runs were made, in cells of up to 40 atoms. The k-meshes have 12 to 27 points.", "The Curie–Weiss temperature is much rougher than an ordering temperature, and can have the wrong sign where couplings compete.", "With the same couplings, quantum spins S would have mean-field and Curie–Weiss temperatures (S + 1)/S times as large as these classical ones.", "The remaining notes are on the crystal's structure and ground state.", "Nearly all the compounds of Am and Fr from which the hull is built are copies of like elements' compounds, so a missing competing phase is likelier than usual.", "A partly filled 5f shell has several states in r²SCAN, and a calculation can end in one that is up to 0.1 eV per atom above the lowest, with another gap and another ranking of the magnetic orders. In our tests against measurement, r²SCAN bound trivalent americium too weakly, by about 0.8 eV for each Am atom, and tetravalent by 0.4. So it can make americium divalent where it really isn't.", "The ground state's moments on americium are the spins alone, without the orbital moments that spin–orbit coupling brings. In trivalent americium, the usual kind, the orbital moment cancels the spin, so americium may really have no moment.", "r²SCAN puts the filled 5f levels of americium too high and the empty ones too low, so the real gap may be much wider than r²SCAN's, as it was by 1.5 to 2 eV in our tests of three dioxides.", "With spin–orbit coupling a gap in r²SCAN is usually too narrow, so it needn't be nearer the real one than the gap without.", "r²SCAN can choose the wrong magnetic order, or give one to a crystal that really has none."], "caution": "The crystal's structure or ground state is in some doubt; see the notes after the results.", "values": {"curie_temperature_K": null}, "structure": {"cell": {"a": 14.57, "b": 7.347, "c": 8.26, "beta": 121.79}, "sites": [["Fr", "8f", 0.1707, 0.0189, 0.1236], ["Am", "4e", 0, 0.4619, 0.25], ["F", "4e", 0, 0.1686, 0.25], ["F", "8f", 0.0711, 0.3878, 0.0806], ["F", "8f", 0.0965, 0.3016, 0.7809], ["F", "8f", 0.1611, 0.3868, 0.4625]], "relaxed_in": "r²SCAN", "starting_structure": "a guess, made by putting other elements into another crystal's structure, with its cell estimated from like compounds, by learned potentials and a fit to DFT's volumes"}, "ground_state": {"method": "r²SCAN", "program": "dft", "energy_above_hull_meV_per_atom": 13, "magnetic_order": "ferromagnetic", "kind_of_order_is_decided_in_this_method": false}, "notes_on_the_results": {"notes": ["Because of the f moments of Am, none of the figures below is given as a value.", "They are fitted to E = −Σ J e·e over pairs of unit vectors, so a positive J favours parallel spins. There are 7 couplings, out to 8.3 Å, which take in those of longer bonds. Of the couplings, 1 is too small to tell from none, and taken as none. The fit misses the energies by 0.01 meV per spin, where those energies span 2.1 meV per spin. The spins are Am 4.0 μB, by the orders' net moments. Spin–orbit coupling is left out, and the functional describes the f moments of Am badly, so what follows may be far from the truth.", "The chief couplings in meV, each with the first atom's number of such neighbours: Am–Am +0.95 (2 at 4.17 Å), +0.03 (2 at 6.94 Å), +0.02 (2 at 7.35 Å), +0.02 (2 at 7.94 Å), +0.03 (4 at 8.16 Å), +0.01 (2 at 8.26 Å).", "All of one atom's couplings add up to: Am +2.22 meV.", "In the model this order is stable against every small turn, so no spiral, canting or other order lies lower.", "In a classical Monte Carlo (UppASD) it orders at 4.0 K, against 8.6 K in mean field. The Curie–Weiss temperature is +8.6 K for these classical spins.", "Magnons, by UppASD's linear spin-wave theory without anisotropy: their band is 2.1 meV wide, and the stiffness D of ħω = Dq² is 3.2 meV Å², the geometric mean of three principal values that run from 1.8 to 9.4. That is an exchange stiffness A of 0.03 pJ/m.", "The remaining notes are on the crystal's structure and ground state.", "The magnetic order is undecided, since the lowest states are too close to rank with confidence."]}, "run_times": {"this_property": ["r²SCAN single point, 2 runs (20 atoms, 3×3×3 k-mesh, spin-polarised): 97 s to 2.9 min each on 4 vCPUs (Intel Xeon).", "r²SCAN single point, 14 runs (40 atoms, spin-polarised): from 29 s (12 k-points) to 2.7 min (15 k-points) on 16 vCPUs, summing to 17 min.", "UppASD, classical Heisenberg Monte Carlo temperature scan with the model's ground state and spin waves (2 spins and 14 couplings per cell, supercells of some thousands of spins): 15 s on 16 vCPUs (Intel Xeon).", "Together these used 5.0 vCPU-hours."]}}